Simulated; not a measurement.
{"material": "amorphous La₅₀Nb₂₄Zr₂₁Hf₅ oxide", "nominal_atomic_percent": {"Hf": 1.74, "La": 17.42, "Nb": 8.36, "O": 65.16, "Zr": 7.32}, "how_its_cells_were_made": "The learned potential PET-MAD-S 1.6 cooled 6 melts of about 101 atoms (starting temperature 3900 to 4400 K) at 85 to 98 K/ps, with its pressure corrected to DFT's, to 45% of their starting temperature, and then to 300 K in a few ps. VASP, in r²SCAN+rVV10 without spin, then relaxed each glass's atoms and volume at 0 K. Springs kept the hot anions from pairing. So fast a quench leaves more disorder than a real glass has, and the composition may really crystallise or unmix.", "cell": "Number 5 of 6. One cell's values scatter about the glass's.", "atoms_in_the_cell": {"Hf": 2, "La": 18, "Nb": 8, "O": 67, "Zr": 8}, "structure": {"method": "A learned potential's quench, last relaxed in r²SCAN+rVV10 by our DFT code.", "cubic_cell_side_angstrom": 11.514, "positions_angstrom": {"Hf": [[3.53, 7.75, 6.76], [6.62, 0.17, 10.01]], "La": [[0.92, 10.06, 7.94], [4.29, 4.09, 6.97], [9.44, 10.17, 2.85], [7.68, 2.6, 0.97], [4.72, 0.38, 1.47], [10.09, 0.6, 9.93], [5.94, 6.48, 9.4], [10.91, 7.72, 4.98], [7.47, 6.14, 5.72], [3.08, 10.09, 4.39], [11.15, 7.61, 0.41], [4.07, 9.67, 9.47], [6.54, 9.63, 6.43], [6.77, 1.85, 4.79], [1.59, 4.45, 0.86], [7.88, 3.34, 8.12], [2.71, 2.64, 3.85], [10.33, 4.09, 5.16]], "Nb": [[9.83, 0.03, 6.1], [11.25, 4.3, 9.16], [4.71, 3.4, 10.84], [10.77, 1.78, 2.54], [9.6, 7.27, 8.24], [0.72, 10.75, 0.57], [9.18, 5.5, 2.1], [2.54, 6.59, 9.86]], "O": [[6.34, 6.29, 3.79], [0.62, 5.66, 4.39], [5.74, 11.06, 8.31], [5.07, 3.62, 4.27], [10.74, 8.3, 2.74], [8.82, 7.01, 1.0], [5.19, 3.58, 1.23], [7.99, 1.38, 9.21], [9.72, 6.18, 6.47], [0.17, 11.48, 2.33], [1.93, 6.91, 0.37], [10.01, 3.03, 9.69], [7.4, 9.18, 1.83], [0.55, 11.51, 6.06], [6.33, 4.13, 10.15], [3.61, 5.93, 8.4], [0.61, 2.63, 4.8], [9.75, 1.38, 1.02], [0.8, 0.91, 11.32], [9.54, 8.0, 10.04], [0.65, 9.98, 10.29], [10.01, 10.87, 7.84], [5.71, 2.18, 7.06], [8.05, 3.71, 5.75], [7.95, 0.07, 5.94], [7.45, 4.73, 1.86], [9.8, 0.99, 3.99], [0.68, 6.02, 9.81], [7.9, 7.75, 7.67], [2.36, 7.99, 2.89], [3.28, 9.98, 6.9], [3.6, 5.98, 5.68], [11.0, 8.22, 7.5], [4.77, 8.45, 5.08], [6.31, 5.13, 7.51], [5.23, 10.66, 11.12], [0.65, 1.17, 8.63], [10.13, 9.96, 5.09], [3.84, 2.83, 9.17], [5.09, 11.48, 5.46], [8.17, 10.79, 10.82], [7.53, 8.63, 4.58], [0.89, 2.71, 2.17], [6.62, 8.36, 10.41], [5.15, 8.16, 7.87], [10.41, 9.95, 0.61], [3.94, 7.67, 10.69], [3.59, 4.99, 10.83], [1.86, 8.04, 5.53], [6.71, 1.28, 2.5], [0.3, 3.93, 7.44], [3.28, 2.15, 0.14], [1.15, 3.5, 10.21], [9.63, 5.44, 8.96], [2.3, 8.05, 8.61], [9.29, 6.01, 3.85], [9.69, 3.48, 2.73], [2.89, 2.03, 6.39], [4.61, 9.55, 2.49], [2.46, 10.02, 0.81], [5.94, 1.68, 11.11], [3.09, 0.22, 8.88], [3.12, 4.96, 2.81], [3.25, 0.6, 3.25], [10.17, 1.91, 6.61], [10.88, 5.34, 1.16], [4.93, 6.93, 1.84]], "Zr": [[3.47, 8.19, 1.26], [2.2, 1.7, 9.94], [2.36, 6.42, 4.14], [4.33, 0.66, 7.15], [6.11, 8.26, 3.2], [5.27, 4.95, 2.71], [8.11, 8.84, 11.44], [0.77, 1.85, 6.68]]}}, "density": {"method": "The volume that VASP's r²SCAN+rVV10 gave after the learned potential's quench.", "known_error": "It was 4% from the measured density (root mean square) in 45 oxide glasses and dense films.", "g_per_cm3": 5.88}, "thermal_conductivity": {"method": "Calculated by the harmonic theory of Allen and Feldman, in r²SCAN+rVV10 without spin, by our plane-wave PAW DFT code. That relaxed the cell's atoms again at its volume, to 0.003 eV/Å, and found its force constants by perturbation theory, at 500 eV and Γ. They were interpolated to 4×4×4 wavevectors, with the long-ranged forces of the Born charges. A mode's diffusivity sums its couplings to the others by the heat flux, and we gave that sum's delta function a Gaussian's standard deviation of 0.93 meV, which is four spacings of the lower half of the modes. The modes have Bose–Einstein statistics, and the structure is frozen at every temperature. Anharmonicity, the long free paths of sound waves, any electrons' heat and a film's interfaces are left out.", "known_error": "It usually reads low, and it failed its check on films. For about 55 bulk oxide glasses at room temperature, it gave a median 0.8 of the measured value, and 0.65 to 1.1 for eight in ten. About a quarter of those were measured as diffusivities, which we multiplied by our own heat capacities. For 19 oxide and nitride films the median was 0.8 too, but that range was 0.5 to 1.6, and it predicted the changes between one laboratory's films no better than assuming none. In–Zn and In–Ga–Zn oxides read 0.45 to 0.75, and no oxide of Hf or Zr could be checked. Other temperatures are nearly unchecked, and the cold values can be much lower still, as Si₃N₄'s was at 100 K.", "cautions": ["Some of these results are doubtful; see the notes after them."], "at_300_k_w_per_m_k": 0.764, "along_x_y_and_z_at_300_k_w_per_m_k": [0.718, 0.815, 0.76], "by_temperature_w_per_m_k": {"100 K": 0.417, "150 K": 0.556, "200 K": 0.652, "250 K": 0.718, "300 K": 0.764, "400 K": 0.82, "500 K": 0.851, "600 K": 0.869}, "notes_on_the_results": {"cautions": ["In this cell, some interpolated modes away from Γ are imaginary, and are left out."]}}, "dielectric_response": {"method": "Perturbation theory in r²SCAN+rVV10 by our DFT code, on a shifted 2×2×2 mesh, with the ions' part from the harmonic modes at Γ. One soft mode can dominate that part in a cell.", "known_error": "These weren't themselves checked against measurements. In 356 oxide cells both constants were a median 2% above those of a method in VASP, whose static constant erred by about 25% against measured oxides. That one was 1.6 to 1.8 times too high for five of nine films with much La or Zr, and only 0.4 to 0.6 of the four highest measured constants, those of Nb₂O₅, SrTa₂O₆, LaLuO₃ and a bismuth borate.", "electronic_dielectric_constant": 4.41, "static_dielectric_constant": 29.3, "mean_born_charges_e": {"Hf": 4.8, "La": 4.25, "Nb": 5.8, "O": -2.59, "Zr": 5.11}}, "run_times": ["r²SCAN+rVV10 relaxation, perturbation theory with a field and Allen–Feldman sums in our DFT code (103 atoms): 818 s on 16 vCPUs (AMD EPYC)."]}